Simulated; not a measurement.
{"formula": "CuAu3Al2", "space_group": "C2/m", "property": "plasma frequency and Fermi velocity", "method": {"name": "r²SCAN", "program": "The DFT code and BoltzTraP2 26.3.1", "known_error": "In our tests on 28 metals, its plasma frequencies missed the measured ones by 13% in the median and were mostly too high, most of all in the magnets Fe and FeSn, at 1.7 and 2.6 times the measured."}, "notes": ["BoltzTraP2 interpolated the bands from 6343 irreducible k-points. The sums over the Fermi surface are at 300 K, without spin–orbit coupling. The plasma frequency is Drude's, unscreened. All electrons are taken to have one mean free path λ, which isn't calculated. Correlations that make electrons heavier are left out."], "values": {"plasma_frequency_eV": 5.76, "rms_fermi_velocity_1e5_m_per_s": 8.6, "resistivity_times_mean_free_path_1e-16_ohm_m2": 13.5, "lowest_plasma_frequency_eV": 5.39, "highest_plasma_frequency_eV": 5.97, "resistivity_times_mean_free_path_along_best_axis_1e-16_ohm_m2": 12.5, "resistivity_times_mean_free_path_along_worst_axis_1e-16_ohm_m2": 15.1}, "structure": {"cell": {"a": 11.956, "b": 4.807, "c": 7.27, "beta": 114.16}, "sites": [["Cu", "4i", 0.12, 0, 0.1201], ["Au", "4i", 0.04, 0, 0.7231], ["Au", "4i", 0.3062, 0, 0.9408], ["Au", "4i", 0.3569, 0, 0.3852], ["Al", "4i", 0.1914, 0, 0.5294], ["Al", "4i", 0.4663, 0, 0.7858]], "relaxed_in": "r²SCAN", "starting_structure": "a calculated one from the Alexandria database"}, "ground_state": {"method": "r²SCAN", "program": "dft", "energy_above_hull_meV_per_atom": 43, "magnetic_order": "none"}, "notes_on_the_results": {"notes": ["The plasma frequency is 5.97 eV along b, 5.91 at 21° from [101] and 5.39 at 9° from [10−1], with a root mean square of 5.76. On their own k-mesh, these sums have 0.27 states per eV and atom at the Fermi level.", "The resistivity times λ is 12.5 × 10⁻¹⁶ Ω m² along b, 13.2 at 14° from the normal to the bc plane and 15.1 at 14° from c, with a harmonic mean of 13.5."]}, "run_times": {"this_property": ["r²SCAN single point with band energies, 16 runs (12 atoms, 288 k-points): from 14 s (bands at 119 k-points) to 38 s (bands at 1,057 k-points) on 16 vCPUs (AMD EPYC), summing to 7.2 min.", "BoltzTraP2, band interpolation and Boltzmann transport, 4 runs (12 atoms, 5 bands): from 11 s (314 irreducible k-points) to 34 s (2,341 irreducible k-points) on 4 vCPUs (AMD EPYC), summing to 71 s.", "BoltzTraP2, band interpolation and Boltzmann transport (12 atoms, 5 bands, 6,343 irreducible k-points): 2.3 min on 32 vCPUs (AMD EPYC).", "Together these used 3.3 vCPU-hours."]}}